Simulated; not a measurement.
{"formula": "RbPb3Cl7", "space_group": "C2/m", "property": "relaxed structure and formation energy", "method": {"name": "r²SCAN+rVV10", "program": "dft"}, "notes": ["A learned potential took the relaxation's first steps, and DFT finished it. No distortion of lower symmetry was looked for, except any that an order of spins or orbitals brings, so the crystal may be unstable against one.", "The values with spin–orbit coupling rest on a further run, with no atom moved. All the others leave it out. In our tests on four compounds of Pb, formation energies lay 0.12 eV per atom below measured enthalpies on average without the coupling, and 0.03 below with it.", "The hull is built from a list of measured and predicted phases of these elements, in the same method. Most of those were relaxed by a learned potential and then loosely by DFT, which in a few left the potential's cell as it was.", "Without spin–orbit coupling, which lowers free atoms of Tl, Pb, Bi and Po, the cohesive energy is too high.", "A label such as Pb1 counts that element's sites, in the structure's order.", "The formation energy is relative to bcc Rb, fcc Pb and Cl₂ molecules.", "Our list of phases has no other structure of this formula, so none was compared.", "Without spin–orbit coupling, the gap in r²SCAN+rVV10 of a halide of Tl or Pb is typically about 10% too narrow.", "With spin–orbit coupling a gap in r²SCAN+rVV10 is usually too narrow, so it needn't be nearer the real one than the gap without."], "values": {"formation_energy_eV_per_atom": -1.57, "energy_above_hull_meV_per_atom": 64, "cohesive_energy_eV_per_atom": 3.33, "band_gap_eV": 3.5, "gap_is_direct": false, "least_direct_gap_eV": 3.71, "density_g_per_cm3": 4.9, "volume_Å3_per_atom": 29.46, "magnetic_order": "none", "formation_energy_with_spin_orbit_eV_per_atom": -1.484, "band_gap_with_spin_orbit_eV": 3.0, "least_direct_gap_with_spin_orbit_eV": 3.11, "dimensions_of_bonding": 3, "is_polar": false, "nearest_neighbours_Å": {"Pb–Cl": 2.84, "Rb–Cl": 3.19}, "neighbours": {"Rb": "8 Cl (2 at 3.19, 2 at 3.54 and 4 at 3.62 Å) [4 more Cl at 4.29 Å]", "Pb1": "6 Cl (2 at 2.84 and 4 at 2.89 Å) [PbCl₆ octahedron, angles 81 to 99°]", "Pb2": "7 Cl at 2.86 to 3.06 Å [PbCl₇ pentagonal bipyramid]", "Cl1": "2 Pb at 2.86 Å (180° apart) and 2 Rb at 3.54 Å", "Cl2": "3 Pb (1 at 2.84 and 2 at 2.97 Å) and 1 Rb at 3.19 Å", "Cl3": "3 Pb (1 at 2.89, 1 at 2.92 and 1 at 3.06 Å) and 1 Rb at 3.62 Å"}, "lowest_mixture_of_other_formulas": [{"formula": "RbPb2Cl5", "space_group": "P2_1/c", "share_of_atoms": 0.727, "formation_energy_eV_per_atom": -1.698, "structure_is_by_analogy": true}, {"formula": "PbCl2", "space_group": "Pnma", "share_of_atoms": 0.273, "formation_energy_eV_per_atom": -1.464, "structure_is_from": "the Materials Project"}], "energy_above_that_mixture_meV_per_atom": 64}, "structure": {"cell": {"a": 9.034, "b": 10.609, "c": 7.088, "beta": 107.45}, "sites": [["Rb", "2a", 0, 0, 0], ["Pb", "2b", 0, 0.5, 0], ["Pb", "4h", 0, 0.2698, 0.5], ["Cl", "2c", 0, 0, 0.5], ["Cl", "4i", 0.3454, 0, 0.2953], ["Cl", "8j", 0.1785, 0.2921, 0.2194]], "relaxed_in": "r²SCAN+rVV10", "before_relaxation": {"source": "a calculated one from the Alexandria database", "space_group": "C2/m", "cell": {"a": 9.605, "b": 10.634, "c": 7.55, "beta": 112.83}, "sites": [["Rb", "2a", 0, 0, 0], ["Pb", "2b", 0, 0.5, 0], ["Pb", "4h", 0, 0.27, 0.5], ["Cl", "2c", 0, 0, 0.5], ["Cl", "4i", 0.3557, 0, 0.2684], ["Cl", "8j", 0.1648, 0.2879, 0.238]]}}, "notes_on_the_results": {"notes": ["Through its 6 Cl, Pb1 shares edges with 4 Pb, and corners with 4 Pb (Pb–Cl–Pb 141°). Through its 7 Cl, Pb2 shares edges with 5 Pb, and corners with 3 Pb. That count leaves out Rb.", "No moments survive from a start with parallel spins.", "The band gap is indirect, from a point near k = (0.05, 0.82, −0.03) to a point near k = (0.01, 0.43, 0.47). The least direct gap lies at a point near k = (0.01, 0.43, 0.47). Here k is in the reciprocal axes of the conventional cell."], "on_the_method": {"known_error": "On compounds with a large volume per atom in our tests, it missed measured formation enthalpies by 0.06 eV per atom and volumes by 1.7% on average. Its competing phases and elements may have used any of our builds. Put on one zero, their energies agreed within 0.13 meV per atom in nine of ten, but about one magnetic run in fifty ended in another state."}}, "run_times": {"relaxation_and_ground_state": ["The learned potential PET-MAD, first guess at the structure, which DFT may not use (11 atoms): 14 s on 4 vCPUs (Intel Xeon).", "r²SCAN+rVV10 single point, 2 runs (11 atoms): 8 s (24 k-points) and 14 s (36 k-points, spin-polarised) on 4 vCPUs (Intel Xeon).", "r²SCAN+rVV10 single point (11 atoms, 120 k-points): 7 s on 16 vCPUs (Intel Xeon).", "r²SCAN+rVV10 relaxation, 2 runs (11 atoms, 36 k-points): 5 s (2 steps) and 6 s (7 steps) on 16 vCPUs.", "r²SCAN+rVV10 single point with band energies, 3 runs (11 atoms, 36 k-points): from 6 s (bands at 30 k-points) to 9 s (bands at 74 k-points) on 16 vCPUs (Intel Xeon), summing to 22 s.", "r²SCAN+rVV10+SOC single point with band energies, 2 runs (11 atoms, 24 k-points): 14 s (bands at 13 k-points) and 18 s (with a search for the band edges over many further k-points) on 16 vCPUs (Intel Xeon).", "Together these used 22 vCPU-minutes."]}}